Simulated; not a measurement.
{"formula": "LaYF6", "space_group": "P4_2/m", "property": "large polarons", "method": {"name": "r²SCAN, by Fröhlich's model and Feynman's solution of it, from the band masses, the Born charges and the vibrations at Γ", "program": "dft", "known_error": "In our tests on six simple semiconductors and halides, the electrons' coupling lay within 20% of the value that follows from measurements in five (listed by Devreese, arXiv:cond-mat/0004497) and was half of it in CuCl (whose measured phonon we took from memory), and holes, edges of d or f bands and compounds of Pb, Bi or Po weren't tested."}, "notes": ["Masses are in electron masses, at the polar phonons' energy from each band edge, and α is the Fröhlich coupling. The model leaves out short-range forces, which can trap a carrier whatever its α.", "Here k is in the reciprocal vectors of the cell that is given.", "The remaining notes are on the crystal's structure and ground state.", "The gap of a halide in r²SCAN is typically 25 to 35% too narrow, by our tests."], "caution": "Some of these results are doubtful; see the notes after them.", "structure": {"cell": {"a": 5.408, "c": 7.967}, "sites": [["La", "2a", 0, 0, 0], ["Y", "2f", 0.5, 0.5, 0.25], ["F", "4j", 0.3035, 0.3569, 0], ["F", "8k", 0.1773, 0.2735, 0.3122]], "relaxed_in": "r²SCAN", "starting_structure": "a calculated one from the Alexandria database"}, "values": {"electron_frohlich_coupling": null, "electron_polaron_binding_meV": null, "electron_polaron_mass_m_e": null, "hole_frohlich_coupling": 15.1, "hole_polaron_binding_meV": null, "hole_polaron_mass_m_e": null, "mean_longitudinal_polar_phonon_meV": 35}, "ground_state": {"method": "r²SCAN", "program": "dft", "energy_above_hull_meV_per_atom": 92, "magnetic_order": "none"}, "notes_on_the_results": {"notes": ["ε∞ is 2.46 and ε₀ is too large to be sure of, and 1/ε∞ − 1/ε₀, as a mean over directions, is 0.401. The longitudinal polar modes that screen most lie between 10 and 67 meV. One mean stands for them only roughly.", "Electrons, at Γ: the conductivity mass is 29, and α uses ⟨√m⟩² = 26. Summed over the polar modes, α is 43.87, and with a mean phonon of 34 meV the length √(ħ/2mω) is 2.1 Å. The polaron is bound by 7120 meV, and its mass is 3100000. With the band's anisotropy, the coupling adds to the polaron's mass, to first order, as α = 58.29 would in a round band. By direction and band, the masses run from about 8.1 to 63 or more, so one mass stands for them only roughly. The polaron's binding and mass are unsure, since so strongly coupled a carrier may well trap itself and hop, which a large polaron's model doesn't describe. Many carriers would lie further from the edge than the band was followed, so the conductivity mass and the polaron's mass are rough. None of these numbers for the electrons counts as a value, since in r²SCAN another valley at M, or a flat stretch of the band, lies within 0.05 eV of their edge, and the model leaves that out.", "Holes, at Γ: the conductivity mass is 2.7, and α uses ⟨√m⟩² = 3.1. Summed over the polar modes, α is 15.13, and with a mean phonon of 34 meV the length √(ħ/2mω) is 6.0 Å. The polaron is bound by 932 meV, and its mass is 3600. With the band's anisotropy, the coupling adds to the polaron's mass, to first order, as α = 21.12 would in a round band. By direction and band, the masses run from about 0.80 to 7.8 or more, so one mass stands for them only roughly. The polaron's binding and mass count as no value, since so strongly coupled a carrier may well trap itself and hop, which a large polaron's model doesn't describe. Another valley at a point near k = (0, 0, 0.47), 0.08 eV further from the gap, is left out.", "Each band within 0.12 eV of an edge is calculated out to 0.4 Å⁻¹ from it, and interpolated smoothly between the calculated directions. The conductivity mass is from the carriers' mean squared speed in those bands, by Boltzmann's weights. Their kT is set to two fifths of the phonons' energy, so that a parabolic band's current would be carried at that energy.", "For the coupling and the range of masses, a band is taken as a parabola in each direction, which understates α and the polaron's mass where it flattens further out. Where it doesn't reach the phonons' energy, the parabola is fitted where it comes nearest to that, and is rough. In the coupling, a split-off band counts by its Boltzmann factor at 300 K, or is left out if it's over 0.04 eV away and flat in some direction. A polaron's mass is the conductivity mass times the factor that Feynman's whole solution gives for the ellipsoid that best fits its band.", "The lowest vibration at Γ, at 10 cm⁻¹, is too near zero to tell whether the crystal would distort."]}, "run_times": {"this_property": ["r²SCAN DFPT Γ-point phonons, permittivity and Born charges with their ground state (16 atoms, 36 k-points, further k-points of its own for the field's response): 33 s on 16 vCPUs (Intel Xeon).", "r²SCAN single point with band energies, 6 runs (16 atoms, 36 k-points): from 7 s (bands at 3 k-points) to 19 s (bands at 49 k-points) on 4 vCPUs (Intel Xeon), summing to 66 s.", "r²SCAN single point with band energies, 8 runs (16 atoms, 36 k-points): from 7 s to 27 s (both of those: bands at 6 k-points) on 4 vCPUs (Intel Xeon), summing to 1.7 min.", "Together these used 20 vCPU-minutes."]}}